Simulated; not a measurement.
{"series": "added N, on bare Rh(100)", "what_changes": "the coverage", "about": "These values are gathered from the members' own records, and the series may have further members that aren't given here. A pair of members is compared in the methods that have both. The methods disagree on it if two put it in opposite orders, each by more than any stated margin, and it's otherwise too close to tell if one is within that margin. Signs are counted likewise. A percentage is null where the mean size is within the margin. Agreement between methods doesn't show that they're right.", "quantities": [{"quantity": "the mean energy of 1/2 N₂(g) → N(surface), in eV", "methods_and_checks": ["r²SCAN+rVV10, on the lowest structures that a search on learned potentials and DFT's relaxations found. A mean or a change counts from the starting surface. RPBE and rev-vdW-DF2 are single points on the r²SCAN+rVV10 structures and lattice, and of those only rev-vdW-DF2 has dispersion. The cell keeps the untreated lattice, so a modified layer can be strained. Energies have no zero-point, thermal or spin–orbit terms, and none is a barrier. Against measurements, r²SCAN+rVV10 overbound atoms on metals by a mean 12% of their bonds (28% for halogens), where RPBE erred by 5%, and its shifts of levels were off by 38%. Both missed our marks."], "members": [{"member": "0.9 per nm², or 1/16 for each (1×1) cell of the unreconstructed face", "note": "The added atoms lie on the surface, and break none of its back bonds. Its own record lists a doubt.", "r²SCAN+rVV10": -0.71, "RPBE": -0.14, "rev-vdW-DF2": -0.59}, {"member": "3.5 per nm², or 1/4 for each (1×1) cell of the unreconstructed face", "note": "The added atoms lie on the surface, and break none of its back bonds. Its own record lists a doubt.", "r²SCAN+rVV10": -0.71, "RPBE": -0.13, "rev-vdW-DF2": -0.59}, {"member": "7.0 per nm², or 1/2 for each (1×1) cell of the unreconstructed face", "note": "The added atoms lie on the surface, and break none of its back bonds. Its own record lists a doubt.", "r²SCAN+rVV10": -0.66, "RPBE": -0.08, "rev-vdW-DF2": -0.54}, {"member": "10.5 per nm², or 3/4 for each (1×1) cell of the unreconstructed face", "note": "Back bonds broken in the cell: 8. Added atoms that lie beneath a neighbour: 2. New bonds among the surface's own atoms: 4 Rh–Rh. Its own record lists a doubt.", "r²SCAN+rVV10": -0.2, "RPBE": 0.34, "rev-vdW-DF2": -0.08}, {"member": "13.9 per nm², or 1 for each (1×1) cell of the unreconstructed face", "note": "Back bonds broken in the cell: 20. Added atoms that lie beneath a neighbour: 8. New bonds among the surface's own atoms: 8 Rh–Rh. Its own record lists a doubt.", "r²SCAN+rVV10": 0.04, "RPBE": 0.59, "rev-vdW-DF2": 0.15}], "agreement": {"margin": 0.03, "all methods": {"on_each_member's_sign": {"agree": 4, "disagree": 1}, "on_each_pair's_order": {"agree": 9, "disagree": 0, "too_close_to_tell": 1}}, "RPBE against r²SCAN+rVV10": {"on_each_member's_sign": {"agree": 4, "disagree": 1}, "on_each_pair's_order": {"agree": 9, "disagree": 0, "too_close_to_tell": 1}, "mean_difference": 0.564, "mean_absolute_difference_as_percent_of_the_mean_size": 121.6, "mean_absolute_difference_in_changes_between_members_as_percent_of_their_mean_size": 5.5}, "rev-vdW-DF2 against r²SCAN+rVV10": {"on_each_member's_sign": {"agree": 5, "disagree": 0}, "on_each_pair's_order": {"agree": 9, "disagree": 0, "too_close_to_tell": 1}, "mean_difference": 0.118, "mean_absolute_difference_as_percent_of_the_mean_size": 25.4, "mean_absolute_difference_in_changes_between_members_as_percent_of_their_mean_size": 1.0}}}, {"quantity": "the change of the work function, in eV", "methods_and_checks": [{"for": ["0.9 per nm², or 1/16 for each (1×1) cell of the unreconstructed face", "3.5 per nm², or 1/4 for each (1×1) cell of the unreconstructed face", "7.0 per nm², or 1/2 for each (1×1) cell of the unreconstructed face"], "about": "r²SCAN+rVV10, on the lowest structures that a search on learned potentials and DFT's relaxations found. A mean or a change counts from the starting surface. RPBE and rev-vdW-DF2 are single points on the r²SCAN+rVV10 structures and lattice, and of those only rev-vdW-DF2 has dispersion. The cell keeps the untreated lattice, so a modified layer can be strained. Energies have no zero-point, thermal or spin–orbit terms, and none is a barrier. Against measurements, r²SCAN+rVV10 overbound atoms on metals by a mean 12% of their bonds (28% for halogens), where RPBE erred by 5%, and its shifts of levels were off by 38%. Both missed our marks."}, {"for": ["10.5 per nm², or 3/4 for each (1×1) cell of the unreconstructed face", "13.9 per nm², or 1 for each (1×1) cell of the unreconstructed face"], "about": "r²SCAN+rVV10, on the lowest structures that a search on learned potentials and DFT's relaxations found. A mean or a change counts from the starting surface. RPBE and rev-vdW-DF2 are single points on the r²SCAN+rVV10 structures and lattice, and of those only rev-vdW-DF2 has dispersion. The cell keeps the untreated lattice, so a modified layer can be strained. Energies have no zero-point, thermal or spin–orbit terms, and none is a barrier. Against measurements, r²SCAN+rVV10 overbound atoms on metals by a mean 12% of their bonds (28% for halogens), where RPBE erred by 5%, and its shifts of levels were off by 38%. Both missed our marks. A rebuilt layer's shift of levels depends on the structure that its search ended in, which all the methods share. In 76 such layers a second search moved it by a mean 22% (0.24 eV) in r²SCAN+rVV10, and by up to 2 eV, with a change of sign. It moved 78 plain overlayers' shifts by a mean 4%, and seven of those by 0.05 to 0.5 eV."}], "members": [{"member": "0.9 per nm², or 1/16 for each (1×1) cell of the unreconstructed face", "note": "Its own record lists a doubt.", "r²SCAN+rVV10": 0.05, "RPBE": 0.04, "rev-vdW-DF2": 0.04}, {"member": "3.5 per nm², or 1/4 for each (1×1) cell of the unreconstructed face", "note": "Its own record lists a doubt.", "r²SCAN+rVV10": 0.17, "RPBE": 0.16, "rev-vdW-DF2": 0.15}, {"member": "7.0 per nm², or 1/2 for each (1×1) cell of the unreconstructed face", "note": "Its own record lists a doubt.", "r²SCAN+rVV10": 0.26, "RPBE": 0.23, "rev-vdW-DF2": 0.21}, {"member": "10.5 per nm², or 3/4 for each (1×1) cell of the unreconstructed face", "note": "Its own record lists a doubt.", "r²SCAN+rVV10": 0.38, "RPBE": 0.36, "rev-vdW-DF2": 0.32}, {"member": "13.9 per nm², or 1 for each (1×1) cell of the unreconstructed face", "note": "Its own record lists a doubt.", "r²SCAN+rVV10": 0.29, "RPBE": 0.28, "rev-vdW-DF2": 0.24}], "agreement": {"margin": 0.03, "all methods": {"on_each_member's_sign": {"agree": 5, "disagree": 0}, "on_each_pair's_order": {"agree": 9, "disagree": 0, "too_close_to_tell": 1}}, "RPBE against r²SCAN+rVV10": {"on_each_member's_sign": {"agree": 5, "disagree": 0}, "on_each_pair's_order": {"agree": 9, "disagree": 0, "too_close_to_tell": 1}, "mean_difference": -0.016, "mean_absolute_difference_as_percent_of_the_mean_size": 7.0, "mean_absolute_difference_in_changes_between_members_as_percent_of_their_mean_size": 6.4}, "rev-vdW-DF2 against r²SCAN+rVV10": {"on_each_member's_sign": {"agree": 5, "disagree": 0}, "on_each_pair's_order": {"agree": 9, "disagree": 0, "too_close_to_tell": 1}, "mean_difference": -0.038, "mean_absolute_difference_as_percent_of_the_mean_size": 16.5, "mean_absolute_difference_in_changes_between_members_as_percent_of_their_mean_size": 16.7}}}, {"quantity": "the energy to take off Rh(g), in eV", "methods_and_checks": ["r²SCAN+rVV10. Each value is one local removal from the lowest structure that a search found, with ligands from within 5 Å. What stays behind was only relaxed, so a value is an upper bound, and can jump by several eV between members with the atom that was within reach and how well its hole heals. All the methods share those structures, so their agreement doesn't make such a jump a trend in etching. None has been checked against a measurement. RPBE and rev-vdW-DF2 are single points on the r²SCAN+rVV10 structures and lattice, and of those only rev-vdW-DF2 has dispersion. The cell keeps the untreated lattice, so a modified layer can be strained. Energies have no zero-point, thermal or spin–orbit terms, and none is a barrier."], "members": [{"member": "0.9 per nm², or 1/16 for each (1×1) cell of the unreconstructed face", "note": "Bonds cut: 8 Rh–Rh and 1 Rh–N. Its own record lists a doubt.", "r²SCAN+rVV10": 6.37, "RPBE": 5.33, "rev-vdW-DF2": 6.68}, {"member": "3.5 per nm², or 1/4 for each (1×1) cell of the unreconstructed face", "note": "Bonds cut: 8 Rh–Rh and 2 Rh–N. Its own record lists a doubt.", "r²SCAN+rVV10": 6.31, "RPBE": 5.34, "rev-vdW-DF2": 6.64}, {"member": "7.0 per nm², or 1/2 for each (1×1) cell of the unreconstructed face", "note": "Bonds cut: 8 Rh–Rh and 2 Rh–N. Its own record lists a doubt.", "r²SCAN+rVV10": 6.41, "RPBE": 5.55, "rev-vdW-DF2": 6.76}, {"member": "10.5 per nm², or 3/4 for each (1×1) cell of the unreconstructed face", "note": "Bonds cut: 6 Rh–Rh and 2 Rh–N. Its own record lists a doubt.", "r²SCAN+rVV10": 6.82, "RPBE": 5.63, "rev-vdW-DF2": 7.03}, {"member": "13.9 per nm², or 1 for each (1×1) cell of the unreconstructed face", "note": "Bonds cut: 7 Rh–Rh and 3 Rh–N. Its own record lists a doubt.", "r²SCAN+rVV10": 7.06, "RPBE": 5.73, "rev-vdW-DF2": 7.17}], "agreement": {"margin": 0.03, "all methods": {"on_each_member's_sign": {"agree": 5, "disagree": 0}, "on_each_pair's_order": {"agree": 9, "disagree": 0, "too_close_to_tell": 1}}, "RPBE against r²SCAN+rVV10": {"on_each_member's_sign": {"agree": 5, "disagree": 0}, "on_each_pair's_order": {"agree": 9, "disagree": 0, "too_close_to_tell": 1}, "mean_difference": -1.08, "mean_absolute_difference_as_percent_of_the_mean_size": 16.3, "mean_absolute_difference_in_changes_between_members_as_percent_of_their_mean_size": 59.5}, "rev-vdW-DF2 against r²SCAN+rVV10": {"on_each_member's_sign": {"agree": 5, "disagree": 0}, "on_each_pair's_order": {"agree": 10, "disagree": 0}, "mean_difference": 0.262, "mean_absolute_difference_as_percent_of_the_mean_size": 4.0, "mean_absolute_difference_in_changes_between_members_as_percent_of_their_mean_size": 30.8}}}]}